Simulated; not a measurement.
{"formula": "YAuSe2", "space_group": "Ima2", "property": "orbital make-up of the electronic states", "method": {"name": "r²SCAN, with Löwdin's projections of the states", "program": "our DFT code", "known_error": "In our tests on 61 crystals, our DFT code and VASP agreed within 0.05 eV on a centre and 1 point on a share nine times in ten, but another choice of orbitals often changes a share by 10 to 60% of itself, and typically moves a centre by 0.1 eV, or by 0.3 for an early metal's d and 0.7 for a metal's p."}, "notes": ["Our DFT code projects the states on free atoms' orbitals, made orthogonal by Löwdin's method, and our own script averages over energy, so counts and shares are approximate.", "A shell's centre is the mean energy of the middle 80% of its filled states, over all its element's atoms, and its marks are the means around their 10% and 90% points. Its count includes its share of the bonds, so a formally empty shell has one too.", "Energies are from the valence-band top, and states are counted down to −12 eV, or −17 for Y 4d and Se 4p. A shell may have gaps between its marks, so its centre is a mean and needn't be a level. Weight in a distant band can pull a mark far out, and the centre too.", "The shares of the highest filled and the lowest empty state are means over any states that are degenerate with them. Those within 0.3 eV can differ, since a flatter band nearby can outweigh that state.", "The rest of the states lies in shells that aren't named, such as most elements' outer s, or in no orbital, as between the atoms. Most metals' empty p shells aren't projected on, so their neighbours' counts and shares take in part of that weight.", "The d shell of Y is wide enough to take in part of the neighbours' states, so its weight in the filled states can be too high.", "These states are calculated without spin–orbit coupling, which would split Au 5d and Se 4p."], "caution": "The crystal's structure or ground state is in some doubt; see the notes after the results.", "values": {"filled_shells": {"Y 4d": {"electrons_per_atom": 1.8, "centre_eV": null, "lower_mark_eV": null, "upper_mark_eV": -0.6}, "Au 5d": {"electrons_per_atom": 9.5, "centre_eV": -3.62, "lower_mark_eV": -5.0, "upper_mark_eV": -1.8}, "Se 4p": {"electrons_per_atom": 4.7, "centre_eV": -2.6, "lower_mark_eV": -5.1, "upper_mark_eV": -0.7}}, "shares_within_0.3_eV_of_the_valence_band_top_percent": {"Se 4p": 58, "Au 5d": 16, "Y 4d": 15, "the rest": 11}, "shares_within_0.3_eV_of_the_conduction_band_bottom_percent": {"Y 4d": 39, "Se 4p": 27, "Au 5d": 12, "the rest": 22}, "shares_of_the_highest_filled_state_percent": {"Se 4p": 73, "Au 5d": 15, "Y 4d": 4, "the rest": 8}, "shares_of_the_lowest_empty_state_percent": {"Y 4d": 44, "Se 4p": 19, "Au 5d": 8, "the rest": 29}}, "structure": {"cell": {"a": 7.841, "b": 3.903, "c": 12.495}, "sites": [["Y", "4b", 0.25, 0.0148, 0], ["Au", "4a", 0, 0, 0.1957], ["Se", "4a", 0, 0, 0.4237], ["Se", "4b", 0.25, 0.6041, 0.1844]], "relaxed_in": "r²SCAN", "starting_structure": "a calculated one from the Alexandria database"}, "ground_state": {"method": "r²SCAN", "program": "our DFT code", "energy_above_hull_meV_per_atom": 88, "magnetic_order": "none"}, "notes_on_the_results": {"notes": ["Part of Y 4d lies far down, among the s bands, which pull its lower mark down to −10.1 eV, and can pull its centre too, which comes out at −2.95 eV, so neither is given as a value.", "The remaining notes are on the crystal's structure and ground state.", "Another structure of this formula, one built by analogy with a form of YAgSe₂, in space group Pnma, lies 32 meV per atom below the crystal.", "At its size, the gap in r²SCAN is typically 20 to 40% too narrow, by our tests, and can be under half the real one."]}, "run_times": {"this_property": ["Our DFT code, r²SCAN single point with density of states (8 atoms, 7×7×7 k-mesh, 16×16×16 k-mesh for the density of states): 71 s on 16 vCPUs (AMD EPYC)."]}}